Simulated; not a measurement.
{"formula": "Cs2S3", "space_group": "Cmc2_1", "property": "Seebeck coefficient against doping and temperature", "of": {"carriers": "holes"}, "method": {"name": "Boltzmann equation at a constant relaxation time, on HSE06's bands with spin–orbit coupling, as our own script fitted them to its levels and r²SCAN's", "program": "The DFT code and BoltzTraP2 26.3.1", "known_error": "In our only tests with gaps over 1 eV in r²SCAN, on three oxides and TiCoSb, whose gaps reach 2.2 eV, it fell short of all 14 measured coefficients, typically by a third."}, "notes": ["BoltzTraP2 interpolated the bands from 167 k-points that symmetry leaves distinct, and misses further points near the edges by about 1 meV.", "Each mass is that of one parabolic band with as many holes and the same conductivity or Seebeck coefficient.", "The values without an axis are for grains of all orientations side by side.", "While one sign of carrier conducts, the coefficient depends on how the relaxation time changes with energy, and not on its length. The second set of values has scattering in proportion to the density of states, which in doped crystals missed measurements by more, nearly always falling short, and sometimes had the wrong sign.", "The highest power factor is sought among the dopings of 10¹⁷ to 10²¹ per cm³ that give the coefficient the carriers' own sign, and leave the Fermi level within 0.5 eV of the gap.", "Doping only moves the Fermi level in the static crystal's bands, which is crude at 10²¹ per cm³. Phonon drag and polarons are left out, and whether the crystal can be so doped or so heated isn't calculated.", "The remaining notes are on the crystal's structure and ground state.", "The gap in r²SCAN+rVV10 is typically 20 to 30% too narrow, by our tests."], "caution": "Some of these results are doubtful; see the notes after them.", "values": {"net_doping_per_cm3": [1e+18, 1e+19, 1e+20, 1e+21], "seebeck_coefficient_microvolt_per_K": {"300 K": [704, 506, 310, 127], "600 K": [768, 569, 371, 172], "900 K": [787, 589, 390, 188]}, "seebeck_coefficient_with_scattering_by_density_of_states_microvolt_per_K": {"300 K": [620, 422, 229, 64], "600 K": [720, 521, 324, 132], "900 K": [758, 560, 361, 162]}, "seebeck_coefficient_by_axis_microvolt_per_K": {"a": {"300 K": [690, 491, 295, 110], "600 K": [758, 560, 361, 164], "900 K": [781, 583, 384, 182]}, "b": {"300 K": [681, 483, 288, 111], "600 K": [764, 566, 368, 174], "900 K": [791, 593, 394, 194]}, "c": {"300 K": [721, 523, 327, 140], "600 K": [774, 576, 377, 176], "900 K": [789, 591, 392, 189]}}, "conductivity_over_relaxation_time_1e18_per_ohm_m_s": {"300 K": [0.0042, 0.042, 0.41, 3.1], "600 K": [0.0022, 0.022, 0.22, 1.9], "900 K": [0.0015, 0.015, 0.14, 1.3]}, "conductivity_over_relaxation_time_by_axis_1e18_per_ohm_m_s": {"a": {"300 K": [0.0043, 0.043, 0.41, 2.9], "600 K": [0.002, 0.02, 0.2, 1.6], "900 K": [0.0013, 0.013, 0.13, 1.1]}, "b": {"300 K": [0.0019, 0.019, 0.18, 1.2], "600 K": [0.00088, 0.0088, 0.086, 0.72], "900 K": [0.00058, 0.0058, 0.058, 0.51]}, "c": {"300 K": [0.0065, 0.065, 0.63, 5.3], "600 K": [0.0037, 0.037, 0.36, 3.2], "900 K": [0.0025, 0.025, 0.25, 2.2]}}, "fermi_level_below_the_valence_band_top_eV": {"300 K": [-0.15, -0.09, -0.03, 0.04], "600 K": [-0.37, -0.25, -0.13, -0.01], "900 K": [-0.61, -0.43, -0.25, -0.06]}, "conductivity_mass_in_electron_masses": {"300 K": [6.7, 6.7, 6.9, 9.0], "600 K": [13, 13, 13, 15], "900 K": [19, 19, 20, 22]}, "seebeck_mass_in_electron_masses": {"300 K": [5.1, 5.1, 5.1, 4.9], "600 K": [4.2, 4.2, 4.1, 3.7], "900 K": [3.2, 3.2, 3.2, 2.9]}, "highest_power_factor_over_relaxation_time_1e10_W_per_m_K2_s": {"300 K": 5.8, "600 K": 5.6, "900 K": 4.5}, "doping_at_that_power_factor_per_cm3": {"300 K": 5e+20, "600 K": 7e+20, "900 K": 9e+20}, "seebeck_coefficient_at_that_power_factor_microvolt_per_K": {"300 K": 183, "600 K": 199, "900 K": 202}, "gap_of_these_bands_eV": 2.41}, "structure": {"cell": {"a": 7.619, "b": 11.006, "c": 7.957}, "sites": [["Cs", "4a", 0, 0.0704, 0], ["Cs", "4a", 0, 0.3983, 0.7738], ["S", "4a", 0, 0.2938, 0.3053], ["S", "8b", 0.2204, 0.3346, 0.1599]], "relaxed_in": "r²SCAN+rVV10", "starting_structure": "a measured one from the Crystallography Open Database"}, "ground_state": {"method": "r²SCAN+rVV10", "program": "dft", "energy_above_hull_meV_per_atom": 0, "magnetic_order": "none"}, "notes_on_the_results": {"notes": ["The holes are so heavy that they may hop rather than move in bands, which the calculation assumes.", "The bands are r²SCAN's, corrected by a fit to HSE06's own levels at 38 k-points. Near the edges the fit misses a point that is left out of it by about 4 meV, on average.", "The bands have a gap of 2.41 eV, against a gap of 1.66 eV in r²SCAN with spin–orbit coupling.", "Within 0.3 eV of their top, the valence bands have maxima at a point near k = (0.63, 0, 0) (2 valleys) and at the zone-boundary point k = (0, 0, 0.5) (one valley, 0.09 eV lower). Here k is in the reciprocal axes of the conventional cell. Valleys with a barrier of under 15 meV between them count as one."]}, "run_times": {"this_property": ["r²SCAN single point, 2 runs (10 atoms): 12 s (36 k-points) and 18 s (128 k-points) on 4 vCPUs (AMD EPYC).", "r²SCAN single point with band energies, 2 runs (10 atoms, 36 k-points): 12 s (bands at 10 k-points) and 24 s (bands at 56 k-points) on 4 vCPUs (AMD EPYC).", "r²SCAN+SOC single point with band energies, 6 runs (10 atoms, 36 k-points): from 9 s (bands at 4 k-points) to 35 s (bands at 105 k-points) on 16 vCPUs (AMD EPYC), summing to 1.9 min.", "Gaussian-process model of a hybrid's correction to the bands, 3 runs: 1 to 2 s each on 4 vCPUs (AMD EPYC), summing to 5 s.", "HSE06+SOC single point with band energies, 2 runs (10 atoms, 3×3×3 k-mesh, light settings): 2.8 min (bands at 18 k-points) and 2.8 min (bands at 12 k-points) on 16 vCPUs (AMD EPYC).", "BoltzTraP2, band interpolation and Boltzmann transport (10 atoms, 12 bands, 167 irreducible k-points): 5 s on 4 vCPUs (AMD EPYC).", "BoltzTraP2, band interpolation and search for valleys (10 atoms, 12 bands, 167 irreducible k-points): 3 s on 4 vCPUs (AMD EPYC).", "Together these used 2.1 vCPU-hours."]}}